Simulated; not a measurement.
{"formula": "La2Ru2Al3", "space_group": "C2/m", "property": "Bader charges", "method": {"name": "r²SCAN, with Bader's analysis of the density", "program": "our DFT code", "known_error": "In our tests on over 100 crystals, our DFT code's and VASP's mean charges of an element differed by 0.01 e in the median, and by about 0.3 e at most, in perchlorates, where our DFT code's match a calculation with all the electrons."}, "notes": ["Sites are numbered by element in the order of the structure's list, and are given only where an element's atoms differ by 0.05 e or more.", "A Bader charge is not an oxidation state: in a salt it's usually smaller, and in an alloy it also counts how the atoms share the space.", "Our own script averages the atoms' charges, and gives any maximum of the density on a bond between two like atoms of a non-metal or metalloid to those atoms.", "Electrons between the atoms, as in an electride, count as an atom's unless the density has a maximum there."], "structure": {"cell": {"a": 10.575, "b": 4.082, "c": 7.559, "beta": 116.91}, "sites": [["La", "4i", 0.3613, 0, 0.2416], ["Ru", "4i", 0.3774, 0, 0.79], ["Al", "2a", 0, 0, 0], ["Al", "4i", 0.1515, 0, 0.4358]], "relaxed_in": "r²SCAN", "starting_structure": "a calculated one from the Alexandria database"}, "values": {"mean_charges_e": {"La": 1.28, "Ru": -2.81, "Al": 1.02}, "charges_of_unlike_sites_e": {"Al1": 1.15, "Al2": 0.95}, "mean_basin_volumes_Å3": {"La": 23.2, "Ru": 30.3, "Al": 12.8}}, "ground_state": {"method": "r²SCAN", "program": "our DFT code", "energy_above_hull_meV_per_atom": 29, "magnetic_order": "none"}, "run_times": {"this_property": ["Our DFT code, r²SCAN single point with Bader charges (7 atoms, 672 k-points): 12 s on 16 vCPUs (AMD EPYC)."]}}